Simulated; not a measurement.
{"formula": "ZnTi2Sn2O7", "space_group": "C2/c", "property": "effective masses", "method": {"name": "r²SCAN+rVV10 without spin–orbit coupling or phonons, as the bare bands' conductivity masses, averaged over each edge's carriers at 300 K", "program": "The DFT code and BoltzTraP2 26.3.1", "known_error": "In our tests against HSE06 with spin–orbit coupling, r²SCAN's mean masses were 8% off for the electrons of 12 semiconductors and 13% off for the holes of nine, which were mostly too light."}, "notes": ["A carrier's mass is the harmonic mean over directions.", "The distance to the next band is the least at one k-point, among the states within 0.1 eV of the edge.", "Coordinates of k are in the reciprocal axes of the conventional cell.", "The remaining notes are on the crystal's structure and ground state.", "In a wide-gap oxide of Ti, V, Nb, Ta, Mo or W, the gap in r²SCAN+rVV10 is typically 0 to 15% below the measured edge of absorption, by our tests."], "values": {"electron_mass_mₑ": 1.0, "electron_masses_by_direction_mₑ": {"at 6° from [101]": 0.8, "along b": 0.95, "at 5° from [10−1]": 1.5}, "electron_mass_within_layers_mₑ": 1.0, "electron_density_of_states_mass_mₑ": 1.0, "effective_density_of_conduction_states_at_300_K_per_cm3": 2.5e+19, "conduction_bottom_at": "zone-boundary point k = (0, 1, 0)", "distance_to_the_next_conduction_band_eV": 0.3, "hole_mass_mₑ": 1.6, "hole_masses_by_direction_mₑ": {"at 11° from [101]": 0.99, "at 10° from [10−1]": 2.2, "along b": 2.7}, "hole_mass_within_layers_mₑ": 1.4, "hole_density_of_states_mass_mₑ": 2.7, "effective_density_of_valence_states_at_300_K_per_cm3": 1.1e+20, "valence_top_at": "near k = (0.67, 0.02, −0.45)", "distance_to_the_next_valence_band_eV": 0.17}, "structure": {"cell": {"a": 8.913, "b": 10.092, "c": 9.061, "beta": 112.84}, "sites": [["Zn", "4e", 0, 0.2312, 0.25], ["Ti", "8f", 0.1151, 0.2123, 0.6276], ["Sn", "8f", 0.2199, 0.5111, 0.4766], ["O", "4e", 0, 0.8331, 0.25], ["O", "8f", 0.0564, 0.1206, 0.4395], ["O", "8f", 0.1185, 0.3855, 0.5917], ["O", "8f", 0.18, 0.3565, 0.2856]], "relaxed_in": "r²SCAN+rVV10", "starting_structure": "a calculated one from the Alexandria database"}, "ground_state": {"method": "r²SCAN+rVV10", "program": "dft", "energy_above_hull_meV_per_atom": 161, "magnetic_order": "none"}, "run_times": {"this_property": ["r²SCAN+rVV10 single point with band energies, 6 runs (24 atoms, 30 k-points): from 8 s (bands at 19 k-points) to 65 s (bands at 320 k-points) on 16 vCPUs (AMD EPYC), summing to 3.6 min.", "r²SCAN+rVV10 single point with band energies (24 atoms, 30 k-points, bands at 1 k-point): 15 s on 4 vCPUs (AMD EPYC).", "BoltzTraP2, band interpolation and Boltzmann transport (24 atoms, 6 bands, 559 irreducible k-points): 22 s on 4 vCPUs (AMD EPYC).", "Together these used 60 vCPU-minutes."]}}